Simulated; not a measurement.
{"what": "Decomposition of HfBr3 in the gas", "formula": "HfBr3", "about": "The first step by which one uncharged molecule falls into two, in the gas, which competes with atomic layer deposition. Routes of several steps, chains of radicals, reactions between molecules and those on surfaces weren't searched, and any of them can be far faster. The molecule is a precursor, a co-reactant or a possible by-product of a cycle that deposits a conductor, and may never have been made. Formulas show which atoms are joined, and no multiple bonds.", "method": {"program": "The DFT code, in Gaussian basis sets, with all electrons and scalar relativity (X2C), but for the values that are marked as in plane waves.", "search": "The learned potential OrbMol-v2 searched each species' shapes, conformers and spins. It also ranked the breaking of every bond outside a ring, and the usual eliminations, in which an atom or group moves through a ring of up to six to another that then leaves. It sought the saddles of up to six with low products. DFT followed the loss of each ligand from a metal, and what the potential found likeliest of the rest. Retro-ene steps, those that break two bonds of a ring, and most within one alkyl group weren't searched.", "structures": "The lowest few forms of each low spin, and the saddles, were relaxed in PBE0-D3(BJ), which also gave the harmonic vibrations. That used x2c-TZVPPall on C and H, and the energies' basis on other atoms.", "energies": "Single points on those structures, each with a search for lower electronic states, in x2c-TZVPPall (quadruple zeta from K on) with added diffuse functions, and with no counterpoise correction. Open shells are unrestricted, and so is a singlet where that lowers it. Each species has the spin that is lowest in ωB97M-V, which is the main method, and a saddle has the molecule's. ωB97M(2) is a double hybrid, which can fail badly for a partly filled d shell.", "CCSD(T)": "On restricted Hartree–Fock orbitals, in x2c-TZVPPall, plus MP2's change on going to x2c-QZVPPall with added diffuse functions. Hf to Hg instead have cc-pwCVTZ-PP and cc-pwCVQZ-PP, with core potentials. The valence is correlated, with any shells just under it. It isn't extrapolated to a complete basis.", "plane_waves": "Four functionals that are used on metals' surfaces are shown for comparison, and enter no rate. They are PAW single points on the same structures and spins, with 10 Å or more between periodic images, and cutoffs centred on 510 or 570 eV. RPBE has no dispersion, and optB88-vdW is close kin to rev-vdW-DF2, so their agreement shows little.", "thermal_terms": "An ideal gas of rigid rotors with unscaled harmonic vibrations, in one conformer. The entropy of modes under about 100 cm⁻¹ is damped by Grimme's formula. All the methods share these terms, and the spin–orbit shift.", "charges_and_bond_orders": "Intrinsic charges come from the DFT code's own form of intrinsic atomic orbitals, and bond orders are Wiberg–Mayer indices in similar orbitals.", "rates": "A channel with a saddle has transition-state theory's rate, with no tunnelling. One without is a rough ceiling, as no path was calculated: the equilibrium constant, times the rate at which its products would rejoin at every collision of hard spheres 5 Å across. That ceiling and kT/h cap every channel. A barrier to rejoining, a change of spin or the need to line up can make the real rate lower by powers of ten. Each is then slowed to 100 Pa of N2 by Lindemann and Hinshelwood's formula, with strong collisions and harmonic states. They're forward rates alone, and an error of 10 kJ/mol changes one 8-fold at 300 °C. The shared entropies' error can be tenfold too, and isn't in the spread."}, "check_against_measurements": "On 30 measured transition metals' bond enthalpies (nearly all to F, Cl or methyl, and none of them to Zr or Hf), ωB97M-V is off by a mean of 18 kJ/mol (4.8%), and passes the marks that were set beforehand. Those had too few cases like this molecule's fastest channel to check it. Against 5 measured rates of silanes' and aluminium alkyls' eliminations at high pressure, the rates were off by a mean factor of 18.1 in ωB97M-V, 19.8 in PBE0-D3(BJ) and 86.0 in r²SCAN-D4. As free-energy barriers, in ωB97M-V, 8 differences between them of over 0.2 eV (0.68 on average) were 29% off, and 100% had the right sign. So ωB97M-V missed our pass mark (tenfold, with differences under 50% off and 85% right in sign). No transition metal's rate was checked, nor the slowing at low pressure.", "searched": {"starts_of_the_molecule": 20, "channels_ranked_by_the_learned_potential": 2, "saddles_sought": 0, "saddles_that_it_found": 0}, "doubts": ["Some of these results are doubtful; see the notes after them."], "channels": [{"reaction": "HfBr3 → HfBr2 + Br", "how": "a ligand leaves the metal", "products_less_the_molecule": {"enthalpy_at_298_K_kJ_per_mol": {"ωB97M-V": 412.7, "PBE0-D3(BJ)": 440.0, "r²SCAN-D4": 455.7, "ωB97M(2)": 434.4, "CCSD(T)": 425.1}, "agreement": "They agree on its sign, and span 43 kJ/mol, or 10% of ωB97M-V's.", "the_same_in_plane_waves": {"rev-vdW-DF2": 434.6, "r²SCAN+rVV10": 456.8, "optB88-vdW": 433.6, "RPBE": 412.4}, "spin–orbit_shift_within_those_kJ_per_mol (self-consistent two-component PBE0's)": -22.0, "PBE0-D3(BJ)_entropy_at_298_K_and_1_bar_J_per_mol_K": 121}, "ceiling_on_the_forward_rate_at_300_°C": {"log10_per_s_in_100_Pa_of_N2": {"ωB97M-V": -23.4, "PBE0-D3(BJ)": -25.8, "r²SCAN-D4": -27.1, "ωB97M(2)": -25.3, "CCSD(T)": -24.5}, "in_ωB97M-V": {"at_high_pressure": {"log10_per_s": -21.5, "Arrhenius_energy_kJ_per_mol": 412, "log10_of_the_prefactor_per_s": 16.1}, "log10_of_the_share_of_10_Pa_of_this_reactant_that_this_step_alone_would_split_at_equilibrium": -13.6}}}], "these_channels_together": {"conditions": "10 Pa of the vapour in 100 Pa of N2. In ωB97M-V at 300 °C the fastest is HfBr3 → HfBr2 + Br, which has only a ceiling. It's for single molecules, with no oligomer counted.", "fastest_of_them_at_300_°C": "the same in every method", "log10_of_the_ceiling_on_the_forward_rate_per_s": {"100 °C": {"ωB97M-V": -42.8, "PBE0-D3(BJ)": -46.5, "r²SCAN-D4": -48.6, "ωB97M(2)": -45.7, "CCSD(T)": -44.4}, "200 °C": {"ωB97M-V": -31.0, "PBE0-D3(BJ)": -33.9, "r²SCAN-D4": -35.5, "ωB97M(2)": -33.3, "CCSD(T)": -32.3}, "300 °C": {"ωB97M-V": -23.4, "PBE0-D3(BJ)": -25.8, "r²SCAN-D4": -27.1, "ωB97M(2)": -25.3, "CCSD(T)": -24.5}, "400 °C": {"ωB97M-V": -18.2, "PBE0-D3(BJ)": -20.2, "r²SCAN-D4": -21.3, "ωB97M(2)": -19.7, "CCSD(T)": -19.1}}, "spread_across_methods_in_powers_of_ten": {"100 °C": 5.8, "200 °C": 4.5, "300 °C": 3.7, "400 °C": 3.1}, "°C_at_which_the_ceiling_on_the_forward_rate_reaches_0.01_per_s": {"ωB97M-V": "over 800", "PBE0-D3(BJ)": "over 800", "r²SCAN-D4": "over 800", "ωB97M(2)": "over 800", "CCSD(T)": "over 800"}, "°C_at_which_HfBr3 → HfBr2 + Br_alone_would_split_1%_of_10_Pa_of_its_reactant_at_equilibrium": {"ωB97M-V": "over 800", "PBE0-D3(BJ)": "over 800", "r²SCAN-D4": "over 800", "ωB97M(2)": "over 800", "CCSD(T)": "over 800"}}, "species": [{"species": "HfBr3", "spin_in_ωB97M-V": "doublet", "spins_relaxed_in_DFT": ["doublet"], "in_PBE0-D3(BJ)": {"ligands": [{"ligand": "Br", "count": 3, "distances_Å": {"Hf–Br": [2.452]}, "summed_bond_order": 1.1, "intrinsic_charge_e": -0.3}], "centre's_charge_e": {"intrinsic": 0.89, "Bader": 1.82}, "dipole_moment_D": 0.01, "highest_filled_level_eV": -6.07, "orbital_gap_eV": 3.65, "zero_point_energy_kJ_per_mol": 5.6, "entropy_at_298_K_J_per_mol_K": 375, "atoms_Å": "Hf 0.000 0.000 0.000; Br 1.996 0.512 -1.329; Br -1.492 1.807 0.723; Br -0.498 -2.321 0.614"}}, {"species": "HfBr2", "spin_in_ωB97M-V": "broken-symmetry singlet", "spins_relaxed_in_DFT": ["singlet", "triplet"], "other_low_spins'_electronic_energies_over_it_kJ_per_mol": {"triplet": {"ωB97M-V": 47.8, "PBE0-D3(BJ)": 22.5, "r²SCAN-D4": 14.5, "ωB97M(2)": 36.5}}, "in_PBE0-D3(BJ)": {"ligands": [{"ligand": "Br", "count": 2, "distances_Å": {"Hf–Br": [2.46]}, "summed_bond_order": 1.04, "intrinsic_charge_e": -0.33}], "centre's_charge_e": {"intrinsic": 0.67, "Bader": 1.31}, "atoms_Å": "Hf 0.000 0.000 0.000; Br 1.805 1.008 1.334; Br -1.810 -0.969 -1.357"}}, {"species": "Br", "spin_in_ωB97M-V": "doublet"}], "relaxed_again_in_plane_waves": {"method": "From the same search, relaxed in rev-vdW-DF2 with the spin held, and with vibrations by finite differences. Its entropy is harmonic, at 1 bar, with softer modes raised to 50 cm⁻¹.", "species": [{"species": "HfBr3", "in_rev-vdW-DF2": {"spin": "doublet", "entropy_at_298_K_J_per_mol_K": 389, "wavenumbers_cm⁻¹_(imaginary_as_negative)": "39 54 54 220 269 269"}}]}, "notes_on_the_results": {"doubts": ["In ωB97M-V, HfBr2 is a mixture of spins (⟨S²⟩ is 0.24, against 0.00 for a pure singlet), and its energy isn't corrected for that."]}, "run_times": ["search over shapes, conformers and spins, with the learned potential OrbMol-v2, 2 runs (3 to 4 atoms): 15 to 17 s each on 4 vCPUs (AMD EPYC, Intel Xeon).", "rev-vdW-DF2 relaxations and vibrations in plane waves, in the DFT code (4 atoms): 1,065 s on 8 vCPUs (AMD EPYC).", "single points in four functionals in plane waves, in the DFT code, 5 runs (1 to 4 atoms): 81 to 1,306 s each on 8 vCPUs (AMD EPYC, Intel Xeon).", "PBE0-D3(BJ) relaxations and vibrations, in the DFT code, 3 runs (1 to 4 atoms): 6 to 6,807 s each on 4 vCPUs (AMD EPYC, Intel Xeon).", "single points in four functionals, with PBE0's charges and bond orders, in the DFT code, 4 runs (1 to 4 atoms): 5 to 1,567 s each on 4 vCPUs (AMD EPYC, Intel Xeon).", "survey of the ways to fall apart, with the learned potential OrbMol-v2 (4 atoms): 34 s on 4 vCPUs (Intel Xeon).", "PBE0 single points without and with spin–orbit coupling, in the DFT code, 3 runs (2 to 4 atoms): 3 to 225 s each on 4 vCPUs (AMD EPYC, Intel Xeon).", "CCSD(T) in a triple-zeta basis, and MP2 in a quadruple-zeta one, in the DFT code (4 atoms): 439 s on 16 vCPUs (Intel Xeon).", "CCSD(T) in a triple-zeta basis, and MP2 in a quadruple-zeta one, in the DFT code (3 atoms): 196 s on 8 vCPUs (Intel Xeon).", "CCSD(T) in a triple-zeta basis, and MP2 in a quadruple-zeta one, in the DFT code (1 atoms): 4 s on 4 vCPUs (AMD EPYC)."]}